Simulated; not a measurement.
{"fragment": "Al(CH3)3", "formula": "AlC3H9", "covered_by": "acac*, 2 in the cell, or 1.3 a nm²", "abbreviations": {"acac": "acetylacetonate, C5H7O2"}, "face": "Rh(111)", "about": "Part of a network of reactions for the thermal atomic layer deposition of Rh on itself. The slab was cut from the crystal at rev-vdW-DF2's lattice (a = 3.811 Å), and is 6.6 Å thick, with its lowest 50% of atoms held. In rev-vdW-DF2's tests of this slab with Cl, CO and an adatom, a finer k-mesh than the energies' moved an energy of adsorption by up to 0.01 eV (0.6%), a wider cell (where the site was the same) by 0.04 eV (2.1%), and more held layers by 0.06 eV (3.0%), where the percentages are of those energies' mean size. The clean slab has no moment in rev-vdW-DF2, but r²SCAN+rVV10 has a magnetic state that is 3 meV an atom lower, which isn't used.", "method": "Plane-wave PAW DFT in our DFT code. rev-vdW-DF2 made the structures and vibrations, from starts that learned potentials proposed, and r²SCAN+rVV10, optB88-vdW and RPBE are single points on those structures. optB88-vdW is close kin to rev-vdW-DF2, so their agreement shows little. RPBE has no dispersion, so it binds large fragments too weakly, to the slab and to each other. A star marks what is adsorbed. Energies are electronic, with no zero-point energy unless they say so. PET-MAD ran with D3 dispersion. The slab is Rh100, with its lowest 50 atoms held, in a cell of 1.57 nm² by 25 Å, with a dipole correction. Its k-mesh is 2×2 shifted for structures and 3×3 for energies, which are extrapolated from a Gaussian smearing of 0.2 eV. Each energy had a search for lower electronic states. rev-vdW-DF2's also tested for a magnet, and the other methods have spin only where it found one. In a bond or a structure the slab's atoms are marked (s) and the layer's (l), and z is from the slab's highest atom under the layer alone. Atoms count as bonded within 1.22 times the sum of their covalent radii plus 0.1 Å, and hollows of different stacking aren't told apart. Wavenumbers are with the slab held still, so by the reduced mass the stretch of a bond to one of its atoms is too low, by up to about half where that atom is much the lighter. The layer is held still too, so the stretch of a heavy atom's bond to one of its light atoms can be several times too low. The layer's copies are spectators, and whatever the equation names is added to them. Every structure has that same count, which stay whole on the slab but are arranged anew, and its energy is taken against the layer alone, as its own search arranged it, which needn't be the lowest way. What is added can squeeze the spectators into the rest of a small cell, which can cost more than on a wide face at this coverage. Only a metal atom that is added, bare or in a complex, may bond to spectators, and not if one of its ligands is their like. Any other bond to one counts as another species, and so as another step. Whether such a layer would form, or last at a process's temperature, isn't tested here.", "the_layer_alone_in_rev-vdW-DF2": {"copies_by_their_bonds": {"C to 1 Rh (×3); O to 1 Rh; O to 2 Rh": 2}}, "known_errors": ["Against 9 binding energies of H, O and small molecules on Ru, Rh and Ir, derived from measurements, the mean absolute error was 0.33 eV (29% of the mean size) in rev-vdW-DF2, 0.49 (43%) in r²SCAN+rVV10, 0.33 (29%) in optB88-vdW and 0.29 (25%) in RPBE. In rev-vdW-DF2, all of them were too strong. RPBE's error is mostly that of NH₃ and two alkanes, which it binds too weakly or not at all. In rev-vdW-DF2, 7 differences between them of over 0.2 eV (0.61 on average) were 25% off, and 100% had the right sign. So rev-vdW-DF2 missed our pass mark (0.2 eV and 25%, with differences under 50% off and 85% right in sign). Trends between faces are barely tested. No measured case had a halogen, a precursor or a large ligand, or was on Mo or a compound.", "In all 26 whole reactions that were checked against tabulated enthalpies (of metal halides, carbonyls and RuO₄), all four methods put the way from the gaseous precursor to the film too far uphill, by a mean 1.6 to 1.9 eV a molecule (47% to 57% of the mean size). Their spread doesn't show this error, and how it's shared among the steps is unknown.", "That check is of clean faces. Among spectators only two values were checked, water's binding among O on Ru and CO's barrier to burning among O on Rh (with 0.44 of a layer, against the measured 0.5), and the mean absolute error was 0.18 eV (20% of the mean size) in rev-vdW-DF2, 0.33 (37%) in r²SCAN+rVV10, 0.18 (21%) in optB88-vdW and 0.27 (30%) in RPBE. These are too few for a pass.", "A lower arrangement may exist. A fragment that is no step's reactant has seldom had such a start.", "Of 161 random states and tops on covered faces, a search twice as long from another seed found one lower by over 0.1 eV for 29 (18%), by 1.12 eV at most, and only a higher one for 25. It found one for 1 of the 2 that had none.", "In 14 random cases with no spin in the narrower cells, VASP's r²SCAN+rVV10 gave the saddles' heights over their two ends within 0.008 eV of this program's on average (1.0% of their mean size), and 0.04 eV at worst."], "search": "The learned potential PET-MAD relaxed 56 starts, and then 32 changes to the lowest. The starts brought the free molecule down onto the layer or into a hole in it, or took its poses from the clean face, so a lower form may lie behind a barrier. Some were set aside, as it broke up (3 starts). Another learned potential relaxed the lowest again. DFT relaxed 5 of the proposed structures.", "reaction": "Al(CH3)3(g) → Al(CH3)3*", "its_energy_eV": {"covered": {"rev-vdW-DF2": -2.16, "r²SCAN+rVV10": -2.58, "optB88-vdW": -2.14, "signs": "agree"}, "clean": {"rev-vdW-DF2": -2.23, "r²SCAN+rVV10": -2.65, "optB88-vdW": -2.16, "RPBE": -0.86}}, "rise_from_the_clean_face_eV": {"rev-vdW-DF2": 0.06, "r²SCAN+rVV10": 0.07, "optB88-vdW": 0.02, "signs": "too near zero to tell"}, "entrance": "PET-MAD pressed the molecule through the layer onto the slab and lifted it off in several ways, and DFT relaxed only the highest point of the lowest one or two, with the height of its centre held and springs that keep its bonds from stretching far, which can raise it. A point whose layer then moved by over 0.8 Å is passed over, so the easiest way in may be lower. It lay 5.1 Å from the slab, and at -0.17 eV against the free molecule in rev-vdW-DF2. So no clear barrier over the gas was seen, but the potential may hide one further in. The layer moved by up to 0.3 Å in that relaxation, so a point further in may lie higher.", "in_rev-vdW-DF2": {"bonded": "Al to 3 Rh; C to 1 Rh (×2)", "bonded_on_the_clean_face": "Al to 3 Rh; C to 1 Rh (×2)", "bonds_to_the_slab_Å": {"Al1–Rh(s)": [2.45, 2.48, 2.49], "C2–Rh(s)": [2.17], "C10–Rh(s)": [2.16]}, "own_bonds_Å": {"Al1–C2": 2.28, "Al1–C6": 1.96, "Al1–C10": 2.42}, "bader_charge_e": 0.8, "bader_charges_e": {"Al1": 2.14, "C2": -0.4, "C6": -0.69, "C10": -0.32}, "work_function_eV": {"the_layer_alone": 4.63, "with_it": 4.4}, "wavenumbers_cm-1": "50 73 103 121 137 160 160 179 194 217 246 288 402 405 602 623 631 662 667 705 727 1171 1175 1199 1347 1366 1378 1391 1396 1410 2819 2853 2885 2899 2932 2981 3005 3011 3016", "to_the_nearest_spectators_Å": ["H5–O(l) 2.32", "H9–C(l) 2.98"], "structure_Å": "Al1 0.00 0.00 1.80; C2 0.47 2.21 2.10; H3 0.99 3.18 1.98; H4 1.16 1.65 2.76; H5 -0.47 2.42 2.63; C6 -0.65 -0.47 3.59; H7 0.08 -0.25 4.38; H8 -0.89 -1.54 3.63; H9 -1.57 0.09 3.83; C10 2.21 -0.96 2.05; H11 2.16 -0.10 2.76; H12 1.79 -1.85 2.53; H13 3.30 -1.13 1.95; Rh(s) -1.22 -0.69 -0.20; Rh(s) 1.57 -0.69 0.01; Rh(s) 0.19 1.72 0.01; O(l) -1.52 4.35 1.88; C(l) -4.38 0.50 2.91"}, "notes": ["Some of the clean face's values are from a cell of another width."], "run_times": ["a search for a fragment's layers with the learned potential PET-MAD (226 atoms): 5,466 s on 16 vCPUs (AMD EPYC).", "anneals by molecular dynamics, and relaxations with a learned potential, and not DFT (128 atoms): 128 s on one shared H100.", "relaxations with a learned potential, and not DFT, 2 runs (128 to 141 atoms): 2 s each on one shared H100.", "rev-vdW-DF2 relaxation of a slab in our DFT code, 9 runs (128 to 141 atoms): 183 to 434 s each on 16 vCPUs (AMD EPYC).", "rev-vdW-DF2 single point on a slab in our DFT code, with a search for lower electronic states, 5 runs (128 to 141 atoms): 55 to 999 s each on 16 vCPUs (AMD EPYC).", "a search for a fragment's poses with the learned potential PET-MAD (113 atoms): 1,827 s on 16 vCPUs (AMD EPYC).", "a search for a fragment's poses among spectators with the learned potential PET-MAD (141 atoms): 1,353 s on 16 vCPUs (AMD EPYC).", "r²SCAN+rVV10 single point on a slab in our DFT code, with a search for lower electronic states, 4 runs (128 to 141 atoms): 434 to 2,183 s each on 16 vCPUs (AMD EPYC, Intel Xeon).", "optB88-vdW single point on a slab in our DFT code, with a search for lower electronic states, 4 runs (128 to 141 atoms): 114 to 190 s each on 16 vCPUs (AMD EPYC).", "RPBE single point on a slab in our DFT code, with a search for lower electronic states, 4 runs (128 to 141 atoms): 96 to 342 s each on 16 vCPUs (AMD EPYC, Intel Xeon).", "rev-vdW-DF2 force constants of an adsorbate by finite differences in our DFT code, 3 runs (141 atoms): 1,077 to 1,799 s each on 16 vCPUs (AMD EPYC, Intel Xeon).", "rev-vdW-DF2 relaxation with a molecule's height held in our DFT code, with the learned potential PET-MAD choosing the steps, 2 runs (141 atoms): 400 to 480 s each on 16 vCPUs (AMD EPYC, Intel Xeon).", "a run of our DFT code that needed more memory, 2 runs (128 to 141 atoms): 457 to 523 s each on 16 vCPUs (AMD EPYC).", "rev-vdW-DF2 single point on a slab in our DFT code, with a search for lower electronic states, 2 runs (128 to 141 atoms): 650 to 676 s each on 32 vCPUs (AMD EPYC, Intel Xeon)."]}